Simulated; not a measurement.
{"formula": "Cs2LiCl3", "space_group": "Cmcm", "property": "relaxed structure and formation energy", "method": {"name": "r²SCAN+rVV10", "program": "dft"}, "notes": ["A learned potential took the relaxation's first steps, and DFT finished it. No distortion of lower symmetry was looked for, except any that an order of spins or orbitals brings, so the crystal may be unstable against one.", "The hull is built from a list of measured and predicted phases of these elements, in the same method. Most of those were relaxed by a learned potential and then loosely by DFT, which in a few left the potential's cell as it was.", "A label such as Cs1 counts that element's sites, in the structure's order.", "The formation energy is relative to bcc Cs, bcc Li and Cl₂ molecules.", "The relaxed crystal is itself among the listed phases, one from the Materials Project.", "The gap of a halide in r²SCAN+rVV10 is typically 25 to 35% too narrow, by our tests."], "values": {"formation_energy_eV_per_atom": -2.262, "energy_above_hull_meV_per_atom": 9, "cohesive_energy_eV_per_atom": 3.45, "band_gap_eV": 5.88, "gap_is_direct": true, "least_direct_gap_eV": 5.88, "density_g_per_cm3": 3.42, "volume_Å3_per_atom": 30.65, "magnetic_order": "none", "dimensions_of_bonding": 3, "is_polar": false, "nearest_neighbours_Å": {"Li–Cl": 2.36, "Cs–Cl": 3.45}, "neighbours": {"Cs1": "8 Cl (4 at 3.45 and 4 at 3.53 Å) [CsCl₈ cube]", "Cs2": "8 Cl (2 at 3.47, 4 at 3.50 and 2 at 3.86 Å)", "Li": "4 Cl (2 at 2.36 and 2 at 2.43 Å) [LiCl₄ tetrahedron, angles 107 to 119°]", "Cl1": "2 Li at 2.43 Å (119° apart) and 4 Cs (2 at 3.47 and 2 at 3.86 Å)", "Cl2": "1 Li at 2.36 Å and 6 Cs (2 at 3.45, 2 at 3.50 and 2 at 3.53 Å)"}, "shortest_distances_of_other_pairs_Å": {"Cs–Cs": 3.82, "Cs–Li": 3.95}, "lowest_mixture_of_other_formulas": [{"formula": "Cs3Li2Cl5", "space_group": "Imm2", "share_of_atoms": 0.833, "formation_energy_eV_per_atom": -2.257, "structure_is_from": "the Materials Project"}, {"formula": "CsCl", "space_group": "Pm-3m", "share_of_atoms": 0.167, "formation_energy_eV_per_atom": -2.341, "structure_is_from": "the Materials Project"}], "energy_above_that_mixture_meV_per_atom": 9}, "structure": {"cell": {"a": 4.174, "b": 23.067, "c": 7.64}, "sites": [["Cs", "4c", 0, 0.0031, 0.25], ["Cs", "4c", 0, 0.8221, 0.25], ["Li", "4c", 0, 0.6483, 0.25], ["Cl", "4c", 0, 0.202, 0.25], ["Cl", "8f", 0, 0.4115, 0.4995]], "relaxed_in": "r²SCAN+rVV10", "before_relaxation": {"source": "a calculated one from the Materials Project", "space_group": "Cmcm", "cell": {"a": 4.274, "b": 23.461, "c": 7.89}, "sites": [["Cs", "4c", 0, 0.003, 0.25], ["Cs", "4c", 0, 0.8218, 0.25], ["Li", "4c", 0, 0.6478, 0.25], ["Cl", "4c", 0, 0.2019, 0.25], ["Cl", "8f", 0, 0.4115, 0.5022]]}}, "notes_on_the_results": {"notes": ["Through its 4 Cl, Li shares corners with 2 Li (Li–Cl–Li 119°). That count leaves out Cs.", "Another structure of this formula, one from Alexandria in space group C2/c, is level with the crystal, and its volume is about 6% larger.", "No moments survive from a start with parallel spins.", "The band gap is direct, at Γ. The valence bands are as high at the zone-boundary point k = (0, 1, 0), to within 0.01 eV. Here k is in the reciprocal axes of the conventional cell."], "on_the_method": {"known_error": "On compounds with a large volume per atom in our tests, it missed measured formation enthalpies by 0.06 eV per atom and volumes by 1.7% on average. Its competing phases and elements may have used any of our builds. Put on one zero, their energies agreed within 0.13 meV per atom in nine of ten, but about one magnetic run in fifty ended in another state."}}, "run_times": {"relaxation_and_ground_state": ["r²SCAN+rVV10 single point, 2 runs (12 atoms): 7 s (36 k-points, spin-polarised) and 10 s (135 k-points) on 4 vCPUs (AMD EPYC).", "r²SCAN+rVV10 relaxation (12 atoms, 36 k-points, 5 steps): 15 s on 4 vCPUs (Intel Xeon 6975P-C).", "r²SCAN+rVV10 single point with band energies, 2 runs (12 atoms, 36 k-points): 7 s (bands at 8 k-points) and 10 s (bands at 55 k-points) on 4 vCPUs.", "Together these used 3.3 vCPU-minutes."]}}